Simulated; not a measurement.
{"material": "amorphous SiO₂/largely crystalline HfO₂ with an oxide layer of 75% Nb and 25% Ac", "family": "dipole layers between amorphous silica and largely crystalline hafnia", "design": {"dopant": "Ac", "codopant": "Nb", "share": 75}, "added_cations_1e14_per_cm2": {"Ac": 1.81, "Nb": 5.44}, "method": "Learned potentials made this structure. NEP89 quenched the two films, and PET-MAD relaxed them, and then, with every mass set to 25 u, melted the middle of the stack at 5000 K, held it at 3200 K for 4.5 ps, cooled it to 1400 K in 9 ps and then to 100 K, and relaxed it. r²SCAN at 500 eV (PAW, Γ point, dipole correction) then relaxed it for up to 12 steps, towards 0.12 eV/Å. Atoms tagged 0 stayed where the potentials put them, and those tagged 2 moved as one body. The undoped stacks' and crystalline oxides' values were calculated beforehand in the DFT code, with the same PAW files. A threshold shift is the vacuum step of a blank, which is the same stack with a layer of HfO₂, less this stack's.", "check_against_measurements": "This method missed its check: for six elements, differences between mean shifts were 0.32 V off, where 0.25 was allowed and predicting no change gives 0.44. That supports a large change's direction, and not its size. The other quantities are unchecked. No measured shift was compared for Ac. No measured shift was compared for Nb.", "limits": "There is no silicon channel, gate metal or fixed charge, and the layer was put at the interface by hand. The potentials have no explicit long-range electrostatics. PET-MAD's energies favour large dipoles more than r²SCAN's do, so it probably exaggerates differences between layers. The slab's free faces can set its gap. The melt's height is fixed by an assumed volume for each oxide, which the added thickness mostly repeats.", "note": "This is one small glass. Its step scatters from glass to glass by 0.6 to 1.2 V, depending on the layer, so only the mean of many is a prediction. A state's shares are as the DFT code divides it among the atoms, and another division would give other shares.", "zero_of_the_shifts": "The blank only adds HfO₂ to HfO₂, which should shift nothing, yet its vacuum step lies 0.26 ± 0.05 V from that of the stack with no layer, for an unknown cause. So the zero of these shifts is unsure by about that much, and those from the blank were mostly more negative than the measured ones. This layer's mean shift is negative from the blank and positive from the stack with no layer, so the calculation doesn't show which way it moves a threshold.", "threshold_shift_of_all_cells_V": {"mean": -0.181, "standard_error": 0.074, "cells": 128, "mean_from_the_stack_with_no_layer": 0.084}, "r2SCAN": {"vacuum_step_hafnia_less_silica_eV": -1.184, "slab_gap_eV": 3.064, "highest_filled_state_shares": {"Si": 0.04, "O": 0.93, "Hf": 0.0, "Nb": 0.01, "Ac": 0.01}, "lowest_empty_state_shares": {"Si": 0.0, "O": 0.33, "Hf": 0.05, "Nb": 0.6, "Ac": 0.01}, "threshold_shift_V": -0.234, "largest_force_left_eV_per_angstrom": 0.08, "dopants": {"Ac": {"effective_coordination_number": 4.8, "oxygen_bond_angstrom": 2.494, "share_of_its_oxygens_on_Si": 0.36, "share_of_its_oxygens_on_Hf": 0.27}, "Nb": {"effective_coordination_number": 4.75, "oxygen_bond_angstrom": 1.936, "share_of_its_oxygens_on_Si": 0.14, "share_of_its_oxygens_on_Hf": 0.61}}, "Si_O_Si_bridges": 44, "oxygens_on_one_Si": 8, "O_O_bonds": 0}, "structure_from_the_learned_potentials": {"cell_angstrom": [10.5, 10.5, 30.0], "elements": "Si O O Si Si Si Si O O Si Si O Si O O O O O O Si O O Si O O O O Si O Si O Si O O O O O O Si O O O Si O Si O Si Si O Si O Si Si O O Si O O O O O O O Si O Si O O O O O O O O O Hf Hf Hf O O O Hf O Hf O Hf O Hf Hf Hf O O O Hf O O Hf Hf O O Hf Hf O O O Hf O O Hf O O Hf O O O O O Hf Hf O O Hf O O Hf O O Hf Hf O O O O O O O O O O O Hf O O O Nb O O O O O Ac O O O O O O Nb O O O O Nb Nb Ac O O O Nb Nb", "tags": "00011000001101010111011001100101111101110100111110001101111001001010101012121222221222212211211211212121112211121121212211221222211121121121112211111111111111111111111111", "positions_angstrom": [[0.76, 0.581, 6.015], [4.452, 4.374, 8.181], [8.65, 3.185, 6.904], [3.696, 3.309, 12.309], [10.03, 5.339, 10.415], [4.683, 7.5, 6.714], [5.706, 1.906, 6.107], [0.191, 9.733, 6.722], [2.17, 0.05, 5.362], [8.631, 1.666, 6.315], [6.149, 7.3, 10.725], [4.528, 7.392, 10.522], [9.533, 9.768, 7.864], [2.721, 4.194, 13.263], [4.379, 6.017, 6.101], [0.698, 4.812, 11.476], [1.183, 1.844, 6.94], [1.566, 0.147, 11.121], [9.418, 6.721, 15.686], [6.585, 2.345, 12.643], [5.341, 3.475, 5.843], [5.742, 10.205, 9.455], [7.551, 5.175, 12.342], [3.704, 10.429, 7.617], [3.813, 7.754, 8.07], [4.221, 10.102, 11.653], [10.384, 6.811, 9.776], [9.352, 4.511, 7.508], [2.787, 3.875, 6.204], [1.442, 5.263, 12.917], [4.206, 8.718, 5.724], [10.254, 5.329, 15.713], [10.313, 9.539, 9.264], [10.174, 2.114, 15.416], [8.791, 5.604, 11.414], [6.398, 1.058, 11.635], [7.197, 1.58, 5.564], [6.495, 8.763, 11.435], [3.264, 4.299, 9.322], [7.692, 5.384, 13.93], [8.646, 0.603, 7.557], [6.325, 6.136, 11.824], [1.56, 3.396, 7.151], [2.054, 3.38, 8.697], [3.256, 7.298, 9.503], [3.84, 3.897, 10.792], [0.429, 8.307, 10.145], [3.062, 0.704, 11.16], [2.054, 8.266, 9.937], [7.62, 7.162, 7.863], [9.89, 1.242, 5.322], [4.726, 0.668, 8.647], [5.779, 10.175, 11.079], [2.985, 1.879, 12.235], [8.622, 8.436, 7.86], [0.747, 9.952, 12.396], [7.017, 6.986, 9.39], [3.715, 1.276, 9.776], [5.12, 2.991, 13.055], [9.582, 4.357, 9.104], [0.354, 4.46, 6.872], [0.041, 8.67, 11.672], [4.675, 0.869, 5.388], [4.265, 4.461, 6.556], [10.059, 0.439, 12.968], [3.661, 10.243, 5.992], [2.682, 5.799, 9.453], [8.454, 5.859, 7.279], [2.126, 6.676, 12.778], [5.608, 1.663, 7.724], [7.316, 3.605, 11.951], [6.298, 7.531, 6.976], [2.227, 5.057, 20.772], [6.545, 1.568, 24.676], [7.505, 8.696, 20.806], [5.107, 1.566, 23.15], [5.886, 1.558, 19.203], [10.362, 5.062, 23.146], [6.219, 10.315, 22.863], [8.99, 5.061, 24.614], [3.693, 6.822, 22.671], [10.357, 1.566, 23.147], [9.983, 3.449, 18.919], [5.104, 8.568, 23.156], [3.691, 10.32, 22.668], [7.692, 10.315, 24.248], [8.951, 3.306, 22.663], [3.445, 6.723, 20.642], [7.695, 6.814, 24.248], [7.695, 3.311, 24.246], [9.029, 4.304, 16.112], [2.289, 8.896, 17.75], [3.734, 8.572, 24.628], [0.777, 5.078, 19.267], [7.526, 1.501, 20.63], [8.945, 6.816, 22.664], [3.157, 10.328, 20.702], [8.709, 10.256, 20.479], [1.293, 8.567, 24.675], [10.04, 5.012, 20.99], [2.442, 6.816, 24.253], [8.653, 3.23, 20.532], [6.228, 3.315, 22.855], [10.08, 6.73, 19.087], [7.376, 3.05, 18.575], [3.507, 3.408, 20.566], [0.978, 3.314, 22.855], [6.55, 5.062, 24.676], [8.853, 2.699, 17.202], [4.929, 1.356, 17.303], [3.92, 5.311, 17.24], [2.444, 3.314, 24.249], [4.505, 10.31, 19.233], [2.286, 8.433, 20.741], [0.971, 6.816, 22.862], [4.816, 8.51, 21.038], [0.969, 10.317, 22.862], [8.647, 6.834, 20.531], [2.44, 10.317, 24.252], [8.986, 8.566, 24.619], [9.49, 9.837, 15.515], [5.962, 8.57, 19.353], [3.735, 1.567, 24.624], [3.7, 3.313, 22.667], [6.108, 5.147, 18.925], [6.22, 6.817, 22.865], [1.298, 5.064, 24.675], [10.356, 8.567, 23.148], [5.111, 5.064, 23.151], [4.874, 3.403, 19.061], [10.094, 1.574, 20.85], [10.071, 8.559, 21.013], [8.941, 10.317, 22.661], [4.818, 5.097, 21.014], [4.82, 1.636, 20.99], [6.546, 8.565, 24.678], [2.308, 1.73, 20.697], [2.048, 3.404, 18.855], [1.293, 1.57, 24.677], [2.902, 7.166, 15.625], [0.869, 8.403, 19.226], [0.887, 5.0, 16.89], [3.739, 5.065, 24.62], [8.985, 1.561, 24.621], [3.453, 7.195, 17.32], [2.132, 6.671, 18.847], [1.8, 9.58, 13.501], [7.519, 1.772, 13.825], [4.746, 6.808, 19.085], [6.656, 5.46, 16.981], [3.65, 8.222, 13.648], [7.531, 4.933, 20.432], [1.3, 10.379, 19.643], [2.21, 1.223, 17.581], [9.519, 9.284, 18.68], [9.931, 1.149, 18.057], [0.494, 5.032, 14.254], [8.49, 9.816, 17.145], [4.806, 8.618, 17.346], [7.145, 10.301, 18.752], [6.034, 7.331, 14.805], [3.722, 10.227, 15.373], [3.708, 10.403, 17.123], [9.14, 0.952, 14.55], [2.863, 3.497, 16.45], [7.886, 1.085, 16.378], [7.194, 6.962, 19.108], [7.572, 8.34, 16.724], [0.96, 1.676, 19.103], [7.393, 6.464, 15.574]]}, "structure_after_r2SCAN": {"cell_angstrom": [10.5, 10.5, 30.0], "elements": "Si O O Si Si Si Si O O Si Si O Si O O O O O O Si O O Si O O O O Si O Si O Si O O O O O O Si O O O Si O Si O Si Si O Si O Si Si O O Si O O O O O O O Si O Si O O O O O O O O O Hf Hf Hf O O O Hf O Hf O Hf O Hf Hf Hf O O O Hf O O Hf Hf O O Hf Hf O O O Hf O O Hf O O Hf O O O O O Hf Hf O O Hf O O Hf O O Hf Hf O O O O O O O O O O O Hf O O O Nb O O O O O Ac O O O O O O Nb O O O O Nb Nb Ac O O O Nb Nb", "tags": "00011000001101010111011001100101111101110100111110001101111001001010101012121222221222212211211211212121112211121121212211221222211121121121112211111111111111111111111111", "positions_angstrom": [[0.76, 0.581, 6.015], [4.452, 4.374, 8.181], [8.65, 3.185, 6.904], [3.745, 3.287, 12.246], [10.05, 5.328, 10.373], [4.683, 7.5, 6.714], [5.706, 1.906, 6.107], [0.191, 9.733, 6.722], [2.17, 0.05, 5.362], [8.631, 1.666, 6.315], [6.133, 7.278, 10.685], [4.511, 7.391, 10.508], [9.533, 9.768, 7.864], [2.764, 4.178, 13.185], [4.379, 6.017, 6.101], [0.704, 4.705, 11.37], [1.183, 1.844, 6.94], [1.59, 0.168, 11.0], [9.412, 6.71, 15.391], [6.633, 2.354, 12.469], [5.341, 3.475, 5.843], [5.736, 10.154, 9.399], [7.536, 5.105, 12.169], [3.704, 10.429, 7.617], [3.813, 7.754, 8.07], [4.231, 10.074, 11.581], [10.406, 6.795, 9.725], [9.352, 4.511, 7.508], [2.787, 3.875, 6.204], [1.471, 5.221, 12.764], [4.206, 8.718, 5.724], [10.236, 5.317, 15.495], [10.309, 9.54, 9.254], [10.237, 2.118, 15.265], [8.814, 5.632, 11.36], [6.411, 1.016, 11.551], [7.197, 1.58, 5.564], [6.496, 8.729, 11.407], [3.26, 4.301, 9.303], [7.665, 5.195, 13.76], [8.646, 0.603, 7.557], [6.294, 6.071, 11.724], [1.56, 3.396, 7.151], [2.054, 3.38, 8.697], [3.239, 7.29, 9.488], [3.866, 3.888, 10.746], [0.429, 8.29, 10.106], [3.083, 0.692, 11.127], [2.05, 8.276, 9.891], [7.62, 7.162, 7.863], [9.89, 1.242, 5.322], [4.726, 0.668, 8.647], [5.786, 10.137, 11.019], [3.03, 1.853, 12.224], [8.622, 8.436, 7.86], [0.79, 9.954, 12.278], [7.016, 6.972, 9.37], [3.76, 1.311, 9.773], [5.186, 2.991, 12.96], [9.582, 4.357, 9.104], [0.354, 4.46, 6.872], [0.033, 8.668, 11.618], [4.675, 0.869, 5.388], [4.265, 4.461, 6.556], [10.134, 0.51, 12.768], [3.661, 10.243, 5.992], [2.668, 5.793, 9.43], [8.454, 5.859, 7.279], [2.133, 6.618, 12.498], [5.608, 1.663, 7.724], [7.285, 3.578, 11.641], [6.298, 7.531, 6.976], [2.182, 4.987, 20.44], [6.464, 1.497, 24.328], [7.459, 8.662, 20.446], [5.026, 1.496, 22.802], [5.818, 1.499, 18.862], [10.282, 4.991, 22.798], [6.139, 10.245, 22.516], [8.909, 4.99, 24.266], [3.613, 6.751, 22.323], [10.276, 1.496, 22.8], [9.955, 3.364, 18.588], [5.024, 8.497, 22.808], [3.611, 10.249, 22.32], [7.612, 10.244, 23.9], [8.871, 3.236, 22.315], [3.386, 6.664, 20.304], [7.614, 6.744, 23.901], [7.615, 3.241, 23.898], [9.0, 4.311, 15.894], [2.238, 8.825, 17.398], [3.653, 8.501, 24.28], [0.736, 5.008, 18.934], [7.464, 1.432, 20.286], [8.864, 6.746, 22.316], [3.102, 10.25, 20.36], [8.679, 10.218, 20.114], [1.212, 8.496, 24.328], [9.983, 4.932, 20.65], [2.362, 6.746, 23.905], [8.598, 3.162, 20.197], [6.148, 3.244, 22.507], [10.033, 6.653, 18.761], [7.318, 2.983, 18.261], [3.438, 3.333, 20.221], [0.898, 3.244, 22.507], [6.47, 4.992, 24.328], [8.8, 2.66, 16.927], [4.806, 1.334, 16.985], [3.889, 5.226, 17.038], [2.364, 3.244, 23.902], [4.443, 10.236, 18.876], [2.225, 8.365, 20.414], [0.891, 6.746, 22.514], [4.754, 8.465, 20.699], [0.889, 10.247, 22.514], [8.593, 6.778, 20.182], [2.36, 10.247, 23.904], [8.905, 8.496, 24.271], [9.517, 9.811, 15.233], [5.925, 8.518, 19.019], [3.655, 1.496, 24.277], [3.62, 3.242, 22.319], [6.022, 5.09, 18.616], [6.14, 6.747, 22.517], [1.218, 4.993, 24.328], [10.276, 8.496, 22.8], [5.031, 4.993, 22.804], [4.83, 3.326, 18.754], [10.032, 1.501, 20.546], [10.017, 8.496, 20.669], [8.861, 10.246, 22.314], [4.76, 5.037, 20.667], [4.746, 1.541, 20.647], [6.465, 8.495, 24.331], [2.241, 1.654, 20.346], [2.007, 3.325, 18.532], [1.212, 1.499, 24.329], [2.858, 6.979, 15.329], [0.821, 8.329, 18.883], [0.845, 5.011, 16.682], [3.658, 4.995, 24.273], [8.905, 1.491, 24.273], [3.41, 7.097, 17.012], [2.085, 6.616, 18.54], [1.855, 9.57, 13.354], [7.649, 1.879, 13.613], [4.705, 6.784, 18.77], [6.596, 5.392, 16.698], [3.723, 8.127, 13.41], [7.483, 4.866, 20.093], [1.241, 10.297, 19.31], [2.079, 1.136, 17.218], [9.458, 9.162, 18.337], [9.785, 1.046, 17.834], [0.518, 4.981, 14.079], [8.454, 9.755, 16.823], [4.753, 8.541, 17.003], [7.086, 10.25, 18.383], [6.05, 7.218, 14.503], [3.776, 10.175, 15.058], [3.652, 10.315, 16.799], [9.214, 0.974, 14.341], [2.828, 3.417, 16.124], [7.875, 1.04, 16.052], [7.14, 6.898, 18.785], [7.531, 8.285, 16.39], [0.921, 1.589, 18.744], [7.392, 6.38, 15.322]]}, "run_times": ["melt and quench of 2 cells with the learned potential PET-MAD, 64 runs (170 atoms): 3,037 to 6,193 s each on 4 vCPUs (AMD EPYC, Intel Xeon).", "r²SCAN relaxation, 128 runs (170 atoms): 350 to 2,711 s each on 16 vCPUs (AMD EPYC, Intel Xeon).", "HSE06 single point, 4 runs (170 atoms): 1,071 to 3,193 s each on 16 vCPUs (AMD EPYC, Intel Xeon)."]}